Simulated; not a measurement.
{"fragment": "Rh(CH2CHCH2)2", "formula": "RhC6H10", "face": "MnP-type RhSi(011)", "about": "Part of a network of reactions for the thermal atomic layer deposition of RhSi on itself. The slab was cut from the crystal at rev-vdW-DF2's lattice (a = 5.570, b = 3.107, c = 6.393 Å), and is 7.0 Å thick, with its lowest 50% of atoms held and Si outermost. In rev-vdW-DF2 it had the lowest surface energy of 38 endings of 9 low-index faces that aren't polar, each in its smallest cell, at chemical potentials midway between those of the film's equilibria with its two neighbouring solids. In rev-vdW-DF2's tests of this slab with Cl, CO and an adatom, a finer k-mesh than the energies' moved an energy of adsorption by up to 0.02 eV (1.2%), and more held layers by 0.05 eV (3.8%), where the percentages are of those energies' mean size. The film is taken to be this form of the crystal, though it may grow in another, or be amorphous.", "method": "Plane-wave PAW DFT. rev-vdW-DF2 made the structures and vibrations, from starts that learned potentials proposed, and r²SCAN+rVV10, optB88-vdW and RPBE are single points on those structures. optB88-vdW is close kin to rev-vdW-DF2, so their agreement shows little, and RPBE has no dispersion, so it binds large fragments too weakly. A star marks what is adsorbed. Each fragment is alone in its cell on a clean face, where a film that grows is crowded and rough. Energies are electronic, with no zero-point energy unless they say so. The slab is Rh48Si48, with its lowest 48 atoms held, in a cell of 1.58 nm² by 25 Å, with a dipole correction. Its k-mesh is 2×2 shifted for structures and 2×2 shifted for energies, which are extrapolated from a Gaussian smearing of 0.2 eV. Each energy had a search for lower electronic states. rev-vdW-DF2's also tested for a magnet, and the other methods have spin only where it found one. Free molecules and solids were relaxed in rev-vdW-DF2 too, in cells and meshes of their own, and each method has one cutoff for them and the slab. Atoms count as bonded within 1.22 times the sum of their covalent radii plus 0.1 Å, and hollows of different stacking aren't told apart. Wavenumbers are with the slab held still, so by the reduced mass the stretch of a bond to one of its atoms is too low, by up to about half where that atom is much the lighter.", "search": "The learned potential PET-MAD relaxed 112 starts, which were made by docking it at random sites. It then tried 96 changes to the lowest. Another learned potential relaxed 144 more starts. DFT relaxed 5 of the proposed structures.", "known_errors": ["Against 9 binding energies of H, O and small molecules on Ru, Rh and Ir, derived from measurements, the mean absolute error was 0.33 eV (29% of the mean size) in rev-vdW-DF2, 0.49 (43%) in r²SCAN+rVV10, 0.33 (29%) in optB88-vdW and 0.29 (25%) in RPBE. In rev-vdW-DF2, all of them were too strong. RPBE's error is mostly that of NH₃ and two alkanes, which it binds too weakly or not at all. In rev-vdW-DF2, 7 differences between them of over 0.2 eV (0.61 on average) were 25% off, and 100% had the right sign. So rev-vdW-DF2 missed our pass mark (0.2 eV and 25%, with differences under 50% off and 85% right in sign). Trends between faces are barely tested. No measured case had a halogen, a precursor or a large ligand, or was on Mo or a compound.", "In all 26 whole reactions that were checked against tabulated enthalpies (of metal halides, carbonyls and RuO₄), all four methods put the way from the gaseous precursor to the film too far uphill, by a mean 1.6 to 1.9 eV a molecule (47% to 57% of the mean size). Their spread doesn't show this error, and how it's shared among the steps is unknown.", "A random 75 early fragments were searched again, about three times as hard and from another seed. In rev-vdW-DF2 that found a state over 0.1 eV lower (3% of a mean formation energy) in 6 of them, by at most 0.8 eV. The larger ones among them had had about 50 to 65 starts on PET-MAD, where later ones have 112."], "first_starts_that_became_something_else_on_PET-MAD": {"Rh(CH2CHCH2)* + CH2CHCH2*": 7}, "formation_energy_eV": {"reaction": "Rh(solid) + 6 CH4(g) → Rh(CH2CHCH2)2* + 7 H2(g)", "rev-vdW-DF2": 4.71, "r²SCAN+rVV10": 5.14, "optB88-vdW": 4.65, "RPBE": 6.64, "range": "1.99 eV, 38% of their mean size (0.49 eV without RPBE)", "signs": "agree"}, "in_rev-vdW-DF2": {"bonded": "Rh to 4 Rh and 2 Si; C to 1 Si (×2)", "bonds_to_the_slab_Å": {"Rh1–Si(s)": [2.56, 2.6], "Rh1–Rh(s)": [2.73, 2.86, 2.94, 3.15], "C2–Si(s)": [1.94], "C15–Si(s)": [1.92]}, "own_bonds_Å": {"Rh1–C5": 2.16, "C2–C5": 1.5, "Rh1–C7": 2.21, "C5–C7": 1.41, "Rh1–C10": 2.18, "Rh1–C13": 2.23, "C10–C13": 1.41, "C13–C15": 1.51}, "bader_charge_e": -1.18, "bader_charges_e": {"Rh1": 0.1, "C2": -0.58, "C5": -0.06, "C7": -0.1, "C10": -0.1, "C13": -0.06, "C15": -0.61}, "work_function_eV": {"clean": 4.84, "with_it": 4.38}, "d_band_centre_of_the_bonded_atoms_when_clean_eV": -2.06, "largest_move_of_a_slab_atom_Å": 0.39, "poses_and_their_eV_above_it_on_the_structures_mesh": [["Rh to 3 Rh and 2 Si; C to 1 Si (×3)", -0.01], ["Rh to 4 Rh and 2 Si; C to 1 Si (×2)", 0.0], ["Rh to 2 Rh and 2 Si", 0.05], ["Rh to 2 Rh and 2 Si; C to 1 Si (×3)", 0.21], ["Rh to 4 Rh and 2 Si; C to 1 Si (×3)", 0.22]], "structure_Å": "Rh1 0.00 0.00 1.14; C2 2.39 -1.24 2.29; H3 3.44 -0.96 2.49; H4 2.20 -2.24 2.72; C5 1.39 -0.23 2.78; H6 0.80 -0.52 3.66; C7 1.42 1.13 2.42; H8 0.88 1.87 3.01; H9 2.25 1.53 1.84; C10 -1.53 -0.77 2.49; H11 -2.36 -1.25 1.97; H12 -1.02 -1.41 3.21; C13 -1.50 0.63 2.66; H14 -0.90 1.01 3.49; C15 -2.57 1.59 2.17; H16 -2.38 2.60 2.57; H17 -3.57 1.27 2.52; Si(s) 0.29 -0.18 -1.40; Rh(s) -2.02 -0.44 -0.84; Rh(s) 2.29 0.97 -0.78; Rh(s) -0.34 2.07 -0.60; Rh(s) 0.03 -2.42 -0.53; Si(s) 2.11 -1.32 0.37; Si(s) -2.60 1.72 0.25"}, "run_times": ["a search for a fragment's poses with the learned potential PET-MAD (113 atoms): 980 s on 16 vCPUs (AMD EPYC).", "relaxations with a learned potential, and not DFT (113 atoms): 27 s on one shared H100.", "rev-vdW-DF2 relaxation of a slab, 6 runs (96 to 113 atoms): 34 to 420 s each on 16 vCPUs (AMD EPYC, Intel Xeon).", "rev-vdW-DF2 single point on a slab, with a search for lower electronic states, 4 runs (96 to 113 atoms): 30 to 258 s each on 16 vCPUs (AMD EPYC).", "r²SCAN+rVV10 single point on a slab, with a search for lower electronic states, 2 runs (96 to 113 atoms): 138 to 204 s each on 16 vCPUs (AMD EPYC).", "optB88-vdW single point on a slab, with a search for lower electronic states, 2 runs (96 to 113 atoms): 26 to 46 s each on 16 vCPUs (AMD EPYC).", "RPBE single point on a slab, with a search for lower electronic states, 2 runs (96 to 113 atoms): 19 to 38 s each on 16 vCPUs (AMD EPYC).", "rev-vdW-DF2 force constants of an adsorbate by finite differences in the DFT code, 3 runs (113 atoms): 678 to 2,658 s each on 16 vCPUs (AMD EPYC, Intel Xeon)."]}